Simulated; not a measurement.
{"formula": "La18Co28In3", "space_group": "I4/mmm", "property": "Bader charges", "method": {"name": "r²SCAN, with Bader's analysis of the density", "program": "our DFT code", "known_error": "In our tests on over 100 crystals, our DFT code's and VASP's mean charges of an element differed by 0.01 e in the median, and by about 0.3 e at most, in perchlorates, where our DFT code's match a calculation with all the electrons."}, "notes": ["Sites are numbered by element in the order of the structure's list, and are given only where an element's atoms differ by 0.05 e or more.", "A Bader charge is not an oxidation state: in a salt it's usually smaller, and in an alloy it also counts how the atoms share the space.", "Our own script averages the atoms' charges, and gives any maximum of the density on a bond between two like atoms of a non-metal or metalloid to those atoms.", "Electrons between the atoms, as in an electride, count as an atom's unless the density has a maximum there.", "The remaining notes are on the crystal's structure and ground state.", "r²SCAN puts the magnetic metals Cr, Fe and Co too low in energy beside many of their compounds, so one that has been made can seem unstable, most of all where that element is among its competing phases.", "r²SCAN can give a metal moments that are too large, or that the real one lacks, and can choose the wrong order."], "values": {"mean_charges_e": {"La": 1.13, "Co": -0.59, "In": -1.27}, "charges_of_unlike_sites_e": {"La1": 1.46, "La2": 1.04, "La3": 1.16, "La4": 1.08, "Co1": -0.69, "Co2": -0.46, "Co3": -0.63}, "mean_basin_volumes_Å3": {"La": 24.0, "Co": 16.3, "In": 39.0}}, "structure": {"cell": {"a": 14.485, "c": 9.585}, "sites": [["La", "4c", 0, 0.5, 0], ["La", "8i", 0.2395, 0, 0], ["La", "8j", 0.2731, 0.5, 0], ["La", "16m", 0.1634, 0.1634, 0.2381], ["Co", "8h", 0.2546, 0.2546, 0], ["Co", "16n", 0, 0.3594, 0.2504], ["Co", "32o", 0.1447, 0.3515, 0.376], ["In", "2a", 0, 0, 0], ["In", "4e", 0, 0, 0.3305]], "relaxed_in": "r²SCAN", "starting_structure": "a calculated one from the Materials Project"}, "ground_state": {"method": "r²SCAN", "program": "our DFT code", "energy_above_hull_meV_per_atom": 33, "magnetic_order": "ferromagnetic"}, "run_times": {"this_property": ["Our DFT code, r²SCAN single point with Bader charges (49 atoms, 96 k-points, spin-polarised): 7.5 min on 16 vCPUs (AMD EPYC)."]}}